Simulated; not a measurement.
{"reaction": "ZnPh2 → ZnPh + Ph", "what": "Loss of Ph from diphenylzinc as a radical, in the gas", "ligands": {"Ph": "phenyl"}, "about": "Each species is calculated as one uncharged molecule in vacuum, in its lowest form found, whatever its form in a real solid, liquid or vapour. Molecules are chosen to fill series, and some have never been made.", "series": ["Loss of Ph from MPh2 as a radical, in the gas", "Loss of X from ZnX2 as a radical, in the gas", "Loss of Ph from ZnPhZ as a radical, in the gas"], "method": {"program": "The DFT code, in Gaussian basis sets, with all electrons and scalar relativity (X2C).", "structures": "Shapes, conformers and spins were searched with the learned potential OrbMol-v2. The lowest few of each spin were then relaxed in PBE0-D3(BJ), which also gave the harmonic vibrations. That used x2c-TZVPPall on C and H, and the energies' basis on other atoms.", "energies": "Single points on those structures, each with a search for lower electronic states, in x2c-TZVPPall (quadruple zeta from K on) with added diffuse functions, and with no counterpoise correction. Open shells are unrestricted, and so is a singlet where that lowers it. Each species has the spin that is lowest in ωB97M-V, which is the main method. ωB97M(2) is a double hybrid.", "CCSD(T)": "On restricted Hartree–Fock orbitals, in x2c-TZVPPall, plus MP2's change on going to x2c-QZVPPall with added diffuse functions. Hf to Hg instead have cc-pwCVTZ-PP and cc-pwCVQZ-PP, with core potentials. The valence is correlated, with any shells just under it, and the rest is frozen. It isn't extrapolated to a complete basis.", "thermal_terms": "An ideal gas at 1 bar, of rigid rotors with PBE0-D3(BJ)'s unscaled harmonic vibrations. The entropy of modes under about 100 cm⁻¹ is damped by Grimme's formula. Only one conformer counts, so entropies and free energies of floppy molecules are rough. All the methods share these terms, and the spin–orbit shift.", "charges_and_bond_orders": "Intrinsic charges and spin populations come from the DFT code's own form of intrinsic atomic orbitals, and bond orders are Wiberg–Mayer indices in similar orbitals.", "spin_orbit_coupling": "Only degenerate radicals' first-order lowering is counted, from their PBE0 orbitals, or for a free atom from the DFT code's built-in PBE atom."}, "check_against_measurements": "This reaction counts as unchecked, as the check had too few cases like it. On 36 measured main-group bond enthalpies (nearly all to H, halogens or alkyls, and none of them to Ga or In), ωB97M-V is off by a mean of 10 kJ/mol (3.1%), and passes the marks that were set beforehand.", "check_of_the_search": "Of 139 random reactions that were searched again, with 2.5 times the effort and other random starts, 0 of 263 species and 2 of 32 saddles came out over 4 kJ/mol lower. The largest fall in a barrier was 41 kJ/mol (13%). The reaction enthalpies moved by a mean of 0.1 kJ/mol (0.04%). That leaves out 1 whose repeat hadn't ended.", "products_less_reactants": {"enthalpy_at_298_K_kJ_per_mol": {"ωB97M-V": 350.5, "PBE0-D3(BJ)": 334.2, "r²SCAN-D4": 322.4, "ωB97M(2)": 358.3, "CCSD(T)": 364.5}, "agreement": "The 5 values agree on its sign. They span 42 kJ/mol, or 12% of ωB97M-V's.", "its_parts_kJ_per_mol": {"ωB97M-V electronic energy": 359.9, "spin–orbit shift": 0.0, "PBE0-D3(BJ) zero-point energy": -9.0, "heating to 298 K": -0.4}, "PBE0-D3(BJ)_entropy_at_298_K_J_per_mol_K": 186, "ωB97M-V_Gibbs_energy_at_1_bar_kJ_per_mol": {"298 K": 295, "500 K": 255, "700 K": 215}, "D3(BJ)_dispersion's_part_of_PBE0's_value_kJ_per_mol": 9.0}, "the_broken_bond_in_PBE0-D3(BJ)": {"ligand": "Ph", "distances_Å": {"Zn–C": 1.916}, "bond_order": 0.52, "relaxed_force_constant_N_per_m": 244, "ligand's_intrinsic_charge_e": -0.59, "ligand's_Bader_charge_e": -0.43, "electronic_energy_to_part_the_unrelaxed_fragments_kJ_per_mol": 362, "their_relaxation_afterwards_kJ_per_mol": {"the rest": -3, "the ligand": -16}}, "ceilings_on_the_rate": {"method": "A rough ceiling, as no path was searched: the equilibrium constant, times the rate at which the two products would rejoin if every collision of hard spheres 5 Å across did so, and at most kT/h. A barrier to rejoining, a change of spin or the need to line up makes the real rate lower, perhaps by powers of ten. It's the forward rate alone, in the high-pressure limit, so a small molecule at a reactor's pressure can be far slower, and a surface far faster. The rates aren't checked against measurements, and an error of 10 kJ/mol changes one 8-fold at 300 °C. The methods share their entropies, whose error can be tenfold too, and isn't in the spread.", "200 °C": {"log10_of_the_rate_per_s": {"ωB97M-V": -19.0, "PBE0-D3(BJ)": -17.2, "r²SCAN-D4": -15.9, "ωB97M(2)": -19.8, "CCSD(T)": -20.5}, "spread_across_methods_in_powers_of_ten": 4.6, "in_ωB97M-V": {"set_by": "the products' parting", "ΔH_kJ_per_mol": 349, "log10_of_the_prefactor_of_exp(−ΔH/RT)_per_s": 19.5}}, "300 °C": {"log10_of_the_rate_per_s": {"ωB97M-V": -12.2, "PBE0-D3(BJ)": -10.7, "r²SCAN-D4": -9.6, "ωB97M(2)": -12.9, "CCSD(T)": -13.5}, "spread_across_methods_in_powers_of_ten": 3.8, "in_ωB97M-V": {"set_by": "the products' parting", "ΔH_kJ_per_mol": 347, "log10_of_the_prefactor_of_exp(−ΔH/RT)_per_s": 19.5}}, "400 °C": {"log10_of_the_rate_per_s": {"ωB97M-V": -7.4, "PBE0-D3(BJ)": -6.2, "r²SCAN-D4": -5.2, "ωB97M(2)": -8.0, "CCSD(T)": -8.5}, "spread_across_methods_in_powers_of_ten": 3.3, "in_ωB97M-V": {"set_by": "the products' parting", "ΔH_kJ_per_mol": 346, "log10_of_the_prefactor_of_exp(−ΔH/RT)_per_s": 19.4}}}, "species": [{"species": "ZnPh2", "name": "diphenylzinc", "formula": "C12H10Zn", "spin": "singlet", "starts_relaxed": {"by the learned potential": 32, "by DFT, until clearly higher": 1}, "in_PBE0-D3(BJ)": {"bonds_to_the_centre": [{"ligand": "Ph", "count": 2, "distances_Å": {"Zn–C": 1.916}, "bond_order": 0.52, "relaxed_force_constant_N_per_m": 244, "ligand's_intrinsic_charge_e": -0.59}], "angles_degrees": {"C–Zn–C": [180]}, "centre's_charge_e": {"intrinsic": 1.19, "Bader": 0.85}, "dipole_moment_D": 0.0, "highest_filled_level_eV": -7.22, "orbital_gap_eV": 6.44, "zero_point_energy_kJ_per_mol": 474.9, "entropy_at_298_K_J_per_mol_K": 440, "strongest_harmonic_infrared_bands_[cm⁻¹,km/mol]": [[354, 41], [722, 99], [1123, 35], [3194, 63], [3208, 50]], "atoms_Å": "Zn 0.000 0.000 0.000; C -1.922 1.538 -1.537; C -3.185 1.918 -1.969; C -4.310 1.280 -1.468; C -4.164 0.265 -0.535; C -2.898 -0.109 -0.108; C -1.746 0.517 -0.597; H -1.060 2.055 -1.947; H -3.291 2.713 -2.698; H -5.297 1.573 -1.805; H -5.039 -0.238 -0.140; H -2.817 -0.908 0.622; C 2.349 0.088 1.703; C 3.613 -0.286 2.138; C 4.309 -1.282 1.470; C 3.734 -1.901 0.370; C 2.469 -1.521 -0.058; C 1.746 -0.518 0.596; H 1.829 0.871 2.247; H 4.056 0.201 2.999; H 5.296 -1.576 1.806; H 4.271 -2.681 -0.156; H 2.046 -2.024 -0.922"}}, {"species": "ZnPh", "name": "phenylzinc", "formula": "C6H5Zn", "spin": "doublet", "⟨S²⟩_in_ωB97M-V": 0.756, "starts_relaxed": {"by the learned potential": 16, "by DFT, until clearly higher": 1}, "in_PBE0-D3(BJ)": {"bonds_to_the_centre": [{"ligand": "Ph", "count": 1, "distances_Å": {"Zn–C": 1.993}, "bond_order": 0.58, "relaxed_force_constant_N_per_m": 152, "ligand's_intrinsic_charge_e": -0.6}], "centre's_charge_e": {"intrinsic": 0.6, "Bader": 0.36}, "centre's_intrinsic_spin_population": 0.59, "dipole_moment_D": 0.27, "highest_filled_level_eV": -5.31, "orbital_gap_eV": 2.98, "zero_point_energy_kJ_per_mol": 235.4, "entropy_at_298_K_J_per_mol_K": 338, "strongest_harmonic_infrared_bands_[cm⁻¹,km/mol]": [[717, 38], [740, 39], [1013, 12], [3193, 31], [3208, 24]], "atoms_Å": "Zn 0.000 0.000 0.000; C 0.438 2.304 -1.803; C 0.600 2.950 -3.022; C 0.557 2.224 -4.203; C 0.353 0.853 -4.164; C 0.192 0.209 -2.944; C 0.232 0.926 -1.750; H 0.474 2.892 -0.892; H 0.759 4.022 -3.049; H 0.683 2.727 -5.155; H 0.319 0.282 -5.085; H 0.033 -0.864 -2.937"}}, {"species": "Ph", "name": "phenyl radical", "formula": "C6H5", "smiles": "[c]1ccccc1", "spin": "doublet", "⟨S²⟩_in_ωB97M-V": 0.759}], "run_times": ["search over shapes, conformers and spins, with the learned potential OrbMol-v2, 3 runs (11 to 23 atoms): 17 to 75 s each on 4 vCPUs (AMD EPYC).", "PBE0-D3(BJ) relaxations and vibrations, in the DFT code (23 atoms): 188 s on 16 vCPUs (Intel Xeon).", "single points in four functionals, with PBE0's charges and bond orders, in the DFT code (23 atoms): 118 s on 16 vCPUs (AMD EPYC).", "PBE0-D3(BJ) relaxations and vibrations, in the DFT code, 2 runs (11 to 12 atoms): 28 to 216 s each on 4 vCPUs (AMD EPYC).", "single points in four functionals, with PBE0's charges and bond orders, in the DFT code, 2 runs (11 to 12 atoms): 41 to 140 s each on 4 vCPUs (AMD EPYC).", "CCSD(T) in a triple-zeta basis, and MP2 in a quadruple-zeta one, in the DFT code (23 atoms): 46 s on one H200.", "CCSD(T) in a triple-zeta basis, and MP2 in a quadruple-zeta one, in the DFT code, 2 runs (11 to 12 atoms): 76 to 903 s each on 16 vCPUs (AMD EPYC).", "PBE0-D3(BJ) single points of the two unrelaxed fragments, in the DFT code (12 atoms): 6 s on 8 vCPUs (AMD EPYC)."]}